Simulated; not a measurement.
{"formula": "PtSe2", "space_group": "R-3m", "property": "Seebeck coefficient against doping and temperature", "of": {"carriers": "holes"}, "method": {"name": "Boltzmann equation at a constant relaxation time, on r²SCAN's bands with spin–orbit coupling and without rVV10", "program": "The DFT code and BoltzTraP2 26.3.1", "known_error": "In our tests on 18 doped crystals with gaps under 1 eV in r²SCAN, it missed 76 measured coefficients by 24 μV/K in the median, and nine in ten by under 100. Our checks add no k-points between the lines that a note describes, so a value can occasionally be off by several times what they show, above all where many bands cross near an edge, as in a supercell."}, "notes": ["The undoped values hang on the gap, and the coefficient above all on the assumption that electrons and holes have the same relaxation time.", "Each mass is that of one parabolic band with as many holes and the same conductivity or Seebeck coefficient. Those are of the holes alone, and count the undoped crystal's own among them.", "The values without an axis are for grains of all orientations side by side.", "While one sign of carrier conducts, the coefficient depends on how the relaxation time changes with energy, and not on its length. The second set of values has scattering in proportion to the density of states, which in doped crystals missed measurements by more, nearly always falling short, and sometimes had the wrong sign.", "The highest power factor is sought among the dopings of 10¹⁷ to 10²¹ per cm³ that give the coefficient the carriers' own sign, and leave the Fermi level within 0.5 eV of the gap.", "Doping only moves the Fermi level in the static crystal's bands, which is crude at 10²¹ per cm³. Phonon drag and polarons are left out, and whether the crystal can be so doped or so heated isn't calculated."], "caution": "Some of these results are doubtful; see the notes after them.", "values": {"net_doping_per_cm3": [1e+18, 1e+19, 1e+20, 1e+21], "seebeck_coefficient_microvolt_per_K": {"300 K": [-19, 311, 149, 35], "600 K": [-148, -87, 177, 64], "900 K": [-129, -116, 20, 90]}, "seebeck_coefficient_with_scattering_by_density_of_states_microvolt_per_K": {"300 K": [99, 290, 115, 38], "600 K": [-16, 34, 155, 58], "900 K": [-3, 7, 89, 73]}, "seebeck_coefficient_by_axis_microvolt_per_K": {"a": {"300 K": [-160, 338, 184, 44], "600 K": [-177, -116, 200, 74], "900 K": [-133, -119, 28, 101]}, "c": {"300 K": [117, 295, 120, 10], "600 K": [-102, -43, 148, 33], "900 K": [-122, -110, 5, 56]}}, "conductivity_over_relaxation_time_1e18_per_ohm_m_s": {"300 K": [0.11, 0.37, 3.6, 31], "600 K": [2.1, 2.0, 3.8, 30], "900 K": [7.0, 6.9, 6.8, 28]}, "conductivity_over_relaxation_time_by_axis_1e18_per_ohm_m_s": {"a": {"300 K": [0.08, 0.21, 2.4, 35], "600 K": [2.0, 1.8, 3.2, 34], "900 K": [6.8, 6.7, 6.6, 32]}, "c": {"300 K": [0.16, 0.69, 5.9, 23], "600 K": [2.5, 2.5, 5.0, 22], "900 K": [7.3, 7.2, 7.2, 21]}}, "undoped_seebeck_coefficient_microvolt_per_K": {"300 K": -231, "600 K": -154, "900 K": -130}, "undoped_seebeck_coefficient_with_scattering_by_density_of_states_microvolt_per_K": {"300 K": -94, "600 K": -22, "900 K": -4}, "undoped_seebeck_coefficient_by_axis_microvolt_per_K": {"a": {"300 K": -344, "600 K": -183, "900 K": -134}, "c": {"300 K": -89, "600 K": -108, "900 K": -123}}, "undoped_conductivity_over_relaxation_time_1e18_per_ohm_m_s": {"300 K": 0.12, "600 K": 2.2, "900 K": 7.0}, "undoped_conductivity_over_relaxation_time_by_axis_1e18_per_ohm_m_s": {"a": {"300 K": 0.097, "600 K": 2.0, "900 K": 6.8}, "c": {"300 K": 0.15, "600 K": 2.5, "900 K": 7.3}}, "undoped_carriers_of_each_sign_per_cm3": {"300 K": 1e+18, "600 K": 2.1e+19, "900 K": 7.5e+19}, "fermi_level_below_the_valence_band_top_eV": {"300 K": [-0.09, -0.04, 0.04, 0.24], "600 K": [-0.09, -0.08, 0.0, 0.24], "900 K": [-0.08, -0.07, -0.02, 0.23]}, "conductivity_mass_in_electron_masses": {"300 K": [0.79, 0.78, 0.78, 0.9], "600 K": [0.8, 0.8, 0.81, 0.95], "900 K": [0.86, 0.86, 0.86, 1.0]}, "seebeck_mass_in_electron_masses": {"300 K": [1.3, 1.3, 1.3, 1.2], "600 K": [1.3, 1.3, 1.3, 1.1], "900 K": [1.2, 1.2, 1.2, 1.1]}, "highest_power_factor_over_relaxation_time_1e10_W_per_m_K2_s": {"300 K": 8.1, "600 K": 20, "900 K": 26}, "doping_at_that_power_factor_per_cm3": {"300 K": 2e+20, "600 K": 3e+20, "900 K": 6e+20}, "seebeck_coefficient_at_that_power_factor_microvolt_per_K": {"300 K": 119, "600 K": 132, "900 K": 115}, "gap_of_these_bands_eV": 0.2}, "structure": {"cell": {"a": 3.708, "c": 33.216}, "sites": [["Pt", "6c", 0, 0, 0.0804], ["Se", "6c", 0, 0, 0.2132], ["Se", "6c", 0, 0, 0.3745]], "relaxed_in": "r²SCAN+rVV10", "starting_structure": "a calculated one from the Open Quantum Materials Database"}, "ground_state": {"method": "r²SCAN+rVV10", "program": "dft", "energy_above_hull_meV_per_atom": 5, "magnetic_order": "none"}, "notes_on_the_results": {"notes": ["The undoped crystal's own electrons and holes change the coefficient by 10 μV/K or more up to 10¹⁹ per cm³ at 300 K, up to 10²⁰ at 600 K and up to 10²⁰ at 900 K, and the second set's often at heavier doping and lower temperature too. Those values, of which some even have their sign reversed, hang on the gap, and on giving electrons and holes the same relaxation time. r²SCAN usually makes a gap too narrow. HSE06 gives these bands a gap of 0.46 eV.", "The bands have a gap of 0.20 eV, against a gap of 0.20 eV without spin–orbit coupling.", "Within 0.3 eV of their top, the valence bands have maxima at Γ (one valley).", "The sums count the calculated bands' states within 1.2 eV of the band edges, with BoltzTraP2's limit on the Fermi function's argument (fd._FD_XMAX) set to 60. For the second set, our script finds the mean squared velocity at each energy in bins of 0.005 meV, on up to eight randomly shifted k-meshes.", "BoltzTraP2 interpolated the bands from 1,224 k-points that symmetry leaves distinct, and misses further points near the edges by about 1 meV. The crystal's lattice planes lie up to 11.1 Å apart, so each k-point near a band edge was put on a line of 12 across the zone, at right angles to those planes. As a check, the sums were repeated with lines of half as many, and with a Fourier series that is smoother from one line to the next, and on a coarser mesh of the interpolated bands, each time with other random shifts. That changes the given tables of Seebeck coefficients and conductivities by 2% or less, with a coefficient's size taken as at least 86 μV/K and at most 500.", "The remaining notes are on the crystal's structure and ground state.", "The crystal lies 5 meV per atom above another structure of this formula, a measured one (COD 1539198) in space group P-3m1.", "In r²SCAN+rVV10, a gap as narrow as this crystal's is often half the real one, or less."]}, "run_times": {"this_property": ["r²SCAN single point, 2 runs (6 atoms): 5 s (100 k-points) and 7 s (432 k-points) on 4 vCPUs (AMD EPYC).", "r²SCAN single point with band energies, 4 runs (6 atoms, 196 k-points): from 6 s (bands at 24 k-points) to 10 s (bands at 111 k-points) on 4 vCPUs (AMD EPYC), summing to 29 s.", "r²SCAN+SOC single point with band energies, 3 runs (6 atoms, 169 k-points): from 10 s (bands at 49 k-points) to 28 s (bands at 262 k-points) on 16 vCPUs (AMD EPYC), summing to 62 s.", "r²SCAN+SOC single point with band energies, 3 runs (6 atoms, 169 k-points): from 1.8 min (bands at 238 k-points) to 2.3 min (bands at 237 k-points) on 4 vCPUs (Intel Xeon), summing to 6.2 min.", "BoltzTraP2, band interpolation and Boltzmann transport, 4 runs (6 atoms, 7 bands): from 15 s to 45 s (both of those: 1,224 irreducible k-points) on 4 vCPUs (AMD EPYC), summing to 96 s.", "BoltzTraP2, band interpolation and search for valleys (6 atoms, 7 bands, 517 irreducible k-points): 4 s on 4 vCPUs (AMD EPYC).", "Together these used 51 vCPU-minutes."]}}